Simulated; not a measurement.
{"formula": "PbGa2O4", "space_group": "Ama2", "property": "Raman spectrum", "method": {"name": "harmonic modes at Γ, from force constants, Born charges and Raman tensors by perturbation theory in r²SCAN, with Placzek's formula for a powder's areas at 532 nm and 300 K, off resonance", "program": "The DFT code, with our own scripts for the modes, their symmetries and their areas", "known_error": "In our tests on 40 insulators, half of 110 measured Raman lines were met within 1.4%, and nine in ten within 7%; the line of largest area was the one that is measured strongest in 8 of 10 crystals (whose spectra we took from memory), and no efficiency was set against a measured one."}, "notes": ["Strongest means of largest area. Widths aren't calculated, and a narrow line may stand taller.", "Only a few kinds of bond are examined in naming a mode's motion, so it may also stretch others.", "The vibrations are calculated without spin–orbit coupling, which can shift them with such heavy atoms.", "Stability away from Γ wasn't calculated.", "The remaining notes are on the crystal's structure and ground state.", "The gap in r²SCAN is typically 20 to 30% too narrow, by our tests.", "With spin–orbit coupling a gap in r²SCAN is usually too narrow, so it needn't be nearer the real one than the gap without."], "caution": "Some of these results are doubtful; see the notes after them.", "structure": {"cell": {"a": 8.587, "b": 9.433, "c": 5.236}, "sites": [["Pb", "4b", 0.25, 0.028, 0], ["Ga", "8c", 0.0524, 0.1726, 0.4635], ["O", "4a", 0, 0, 0.3268], ["O", "4b", 0.25, 0.1898, 0.3223], ["O", "8c", 0.0608, 0.1839, 0.8125]], "relaxed_in": "r²SCAN", "starting_structure": "a measured one from the Crystallography Open Database"}, "values": {"lines_allowed_by_symmetry": 39, "strongest_line_cm-1": 79, "strongest_line_percent_of_area": 27, "strongest_line_efficiency_1e-9_per_cm_per_sr": 140, "total_efficiency_1e-9_per_cm_per_sr": 500, "lines": [{"frequency_cm-1": 36, "symmetry": "B1", "area_percent_of_strongest": null, "kinetic_energy_and_motion": "Ga 46%, O 33%, Pb 21%"}, {"frequency_cm-1": 49, "symmetry": "B2", "area_percent_of_strongest": null, "kinetic_energy_and_motion": "Pb 69%, O 25%"}, {"frequency_cm-1": 77, "symmetry": "B1", "area_percent_of_strongest": 29, "kinetic_energy_and_motion": "O 45%, Ga 29%, Pb 26%"}, {"frequency_cm-1": 79, "symmetry": "A1", "area_percent_of_strongest": 100, "kinetic_energy_and_motion": "Pb 92%"}, {"frequency_cm-1": 90, "symmetry": "A2", "area_percent_of_strongest": 19, "kinetic_energy_and_motion": "Pb 88%"}, {"frequency_cm-1": 96, "symmetry": "B2", "area_percent_of_strongest": 4, "kinetic_energy_and_motion": "O 42%, Pb 33%, Ga 25%"}, {"frequency_cm-1": 109, "symmetry": "A2", "area_percent_of_strongest": 4, "kinetic_energy_and_motion": "Ga 67%, O 27%"}, {"frequency_cm-1": 125, "symmetry": "B2", "area_percent_of_strongest": 7, "kinetic_energy_and_motion": "O 47%, Pb 30%, Ga 23%"}, {"frequency_cm-1": 126, "symmetry": "A1", "area_percent_of_strongest": 14, "kinetic_energy_and_motion": "Pb 51%, Ga 34%, O 16%"}, {"frequency_cm-1": 162, "symmetry": "A2", "area_percent_of_strongest": "<1", "kinetic_energy_and_motion": "Ga 74%, O 25%"}, {"frequency_cm-1": 181, "symmetry": "A1", "area_percent_of_strongest": 14, "kinetic_energy_and_motion": "O 59%, Ga 39%"}, {"frequency_cm-1": 187, "symmetry": "A2", "area_percent_of_strongest": 1, "kinetic_energy_and_motion": "O 79%, Ga 16%"}, {"frequency_cm-1": 203, "symmetry": "B1", "area_percent_of_strongest": 8, "kinetic_energy_and_motion": "O 58%, Ga 41%"}, {"frequency_cm-1": 207, "symmetry": "B2", "area_percent_of_strongest": "<1", "kinetic_energy_and_motion": "Ga 51%, O 38%"}, {"frequency_cm-1": 232, "symmetry": "A1", "area_percent_of_strongest": 14, "kinetic_energy_and_motion": "O 83%, Ga 17%"}, {"frequency_cm-1": 246, "symmetry": "A2", "area_percent_of_strongest": "<1", "kinetic_energy_and_motion": "Ga 74%, O 26%"}, {"frequency_cm-1": 248, "symmetry": "B1", "area_percent_of_strongest": 1, "kinetic_energy_and_motion": "O 72%, Ga 28%"}, {"frequency_cm-1": 256, "symmetry": "A1", "area_percent_of_strongest": 3, "kinetic_energy_and_motion": "Ga 80%, O 19%"}, {"frequency_cm-1": 258, "symmetry": "B2", "area_percent_of_strongest": 2, "kinetic_energy_and_motion": "Ga 73%, O 24%"}, {"frequency_cm-1": 274, "symmetry": "B1", "area_percent_of_strongest": "<1", "kinetic_energy_and_motion": "Ga 82%, O 17%"}, {"frequency_cm-1": 315, "symmetry": "B2", "area_percent_of_strongest": "<1", "kinetic_energy_and_motion": "O 91%"}, {"frequency_cm-1": 327, "symmetry": "A1", "area_percent_of_strongest": 69, "kinetic_energy_and_motion": "O 78%, Ga 21%"}, {"frequency_cm-1": 341, "symmetry": "B2", "area_percent_of_strongest": 5, "kinetic_energy_and_motion": "O 76%, Ga 21%"}, {"frequency_cm-1": 395, "symmetry": "A2", "area_percent_of_strongest": "<1", "kinetic_energy_and_motion": "O 75%, Ga 25%"}, {"frequency_cm-1": 398, "symmetry": "A1", "area_percent_of_strongest": 21, "kinetic_energy_and_motion": "O 69%, Ga 31%"}, {"frequency_cm-1": 437, "symmetry": "B2", "area_percent_of_strongest": 4, "kinetic_energy_and_motion": "O 73%, Ga 27%"}, {"frequency_cm-1": 437, "symmetry": "A1", "area_percent_of_strongest": 3, "kinetic_energy_and_motion": "O 78%, Ga 21%"}, {"frequency_cm-1": 500, "symmetry": "A2", "area_percent_of_strongest": 21, "kinetic_energy_and_motion": "O 83%, Ga 17%; stretches Ga–O"}, {"frequency_cm-1": 513, "symmetry": "A1", "area_percent_of_strongest": 9, "kinetic_energy_and_motion": "O 90%; stretches Ga–O"}, {"frequency_cm-1": 519, "symmetry": "B1", "area_percent_of_strongest": 4, "kinetic_energy_and_motion": "O 79%, Ga 21%; stretches Ga–O"}, {"frequency_cm-1": 561, "symmetry": "B2", "area_percent_of_strongest": "<1", "kinetic_energy_and_motion": "O 81%, Ga 19%; stretches Ga–O"}, {"frequency_cm-1": 663, "symmetry": "B1", "area_percent_of_strongest": "<1", "kinetic_energy_and_motion": "O 91%; stretches Ga–O"}, {"frequency_cm-1": 670, "symmetry": "A2", "area_percent_of_strongest": 2, "kinetic_energy_and_motion": "O 89%; stretches Ga–O"}, {"frequency_cm-1": 677, "symmetry": "A1", "area_percent_of_strongest": 1, "kinetic_energy_and_motion": "O 89%; stretches Ga–O"}, {"frequency_cm-1": 689, "symmetry": "B1", "area_percent_of_strongest": "<1", "kinetic_energy_and_motion": "O 92%; stretches Ga–O"}, {"frequency_cm-1": 694, "symmetry": "B2", "area_percent_of_strongest": "<1", "kinetic_energy_and_motion": "O 91%; stretches Ga–O"}, {"frequency_cm-1": 746, "symmetry": "A2", "area_percent_of_strongest": "<1", "kinetic_energy_and_motion": "O 93%; stretches Ga–O"}, {"frequency_cm-1": 769, "symmetry": "B2", "area_percent_of_strongest": "<1", "kinetic_energy_and_motion": "O 96%; stretches Ga–O"}, {"frequency_cm-1": 783, "symmetry": "B1", "area_percent_of_strongest": "<1", "kinetic_energy_and_motion": "O 97%; stretches Ga–O"}], "optical_modes_by_where_symmetry_allows_them": {"Raman": "9A2", "Raman and infrared": "10A1 + 9B1 + 11B2"}, "mean_electronic_permittivity": 3.86}, "ground_state": {"method": "r²SCAN", "program": "dft", "energy_above_hull_meV_per_atom": 1, "magnetic_order": "none"}, "notes_on_the_results": {"notes": ["Its lines under 50 cm⁻¹ aren't counted among the strongest, in the shares or in the efficiencies. They lie close to the laser's own line, and their areas go nearly as the inverse square of an unsure frequency. As calculated, and in percent of the strongest line above 50 cm⁻¹, those areas are 3 at 36 and 7 at 49 cm⁻¹.", "The line at 327 cm⁻¹ is 69% as strong as the strongest, so the calculation's error could make them change places.", "In the vibration at 79 cm⁻¹, with the largest move of an atom taken as 0.1 Å, the first-order changes of length include +0.01 to +0.07 Å for Pb–O (2.27 to 2.40 Å long, and changing most at 2.40).", "For the three strongest lines above 50 cm⁻¹, the sites with at least 15% of the kinetic energy are: Pb (92%) in the A1 line at 79 cm⁻¹; O2 (69%) and Ga (21%) in the A1 line at 327 cm⁻¹; O1 (33%), Ga (29%) and Pb (26%) in the B1 line at 77 cm⁻¹. An element's sites are numbered in the structure's order.", "Polar modes are given at their transverse frequencies, with only the Raman area that is scattered within about 15 cm⁻¹ of those. Their longitudinal and oblique waves scatter at other frequencies, up to 794 cm⁻¹, and are left out of the lines, the total and the shares."]}, "run_times": {"this_property": ["r²SCAN DFPT Γ-point phonons, permittivity and Born charges with their ground state (14 atoms, 48 k-points, further k-points of its own for the field's response): 37 s on 16 vCPUs (AMD EPYC).", "r²SCAN DFPT Raman tensors and χ⁽²⁾ with their ground state (14 atoms, 18 k-points, 48-point k-mesh for the density and further k-points of its own for the field's response): 46 s on 16 vCPUs (AMD EPYC).", "Together these used 22 vCPU-minutes."]}}